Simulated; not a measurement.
{"film": "amorphous In–Zn oxide (In:Zn = 1:5)", "defect": "one H in an oxygen vacancy", "method": "Plane-wave PAW DFT in VASP 6.6.1, with the potentials In_d, Ga_d_GW, Zn, O and H, at 450 eV, in a periodic amorphous cell of about 72 metal atoms, made self-consistent at the one k-point (¼, ¼, ¼). Each run begins with a rough one in PBEsol, which in a charged cell gives a BRMIX warning, as it starts from neutral atoms. Every run is a single point at a structure that r²SCAN relaxed in our DFT code, in a cell that a learned potential had quenched. A defect's structure is a minimum from a search about one site. It needn't be the lowest there, nor its charge the stable one. The cell has one defect for about 100 O, and a uniform background cancels any charge. Its O are matched to the perfect film's by the least movement, which also names any vacant site, and a distance from the defect is from the nearest of that site and its H. r²SCAN and LAK are meta-GGAs, and HSE06 is a screened hybrid. A quadrupole coupling, as NMR sees it, is C_Q = eQV_zz/h, where V_zz is the largest principal value in size of the electric field gradient at the nucleus, with the atoms at rest and no spin. η is that tensor's asymmetry, from 0 to 1, and near 1 the sign of C_Q means little. Q is 2.85783 for ²H, −25.58 for ¹⁷O, 772 for ¹¹⁵In, 107 for ⁷¹Ga and 122 for ⁶⁷Zn, in mb (Pyykkö, Mol. Phys. 116, 1328, 2018), the last good to 8%. The cores are frozen, so their polarisation is left out. The atoms described are any H, any hydroxyl's O, the nearest metal to any H on metal and, where electrons are trapped, the nearby metal or pair of metals whose spheres gain most s electrons in r²SCAN. Beside an H, those must also match the metals that hold the electrons in our DFT code. If that leaves no O or no metal, the most changed one is added, which is that within 4 Å whose 1s level the defect moves most, up or down. In, Ga and Zn count as bonded to O within 2.65, 2.35 and 2.5 Å, and to H within 2.45, 2.2 and 2.25, and H to O within 1.3.", "film's_making": "The film is modelled by 6 cubic, periodic and stoichiometric cells of 150 atoms, with no surface and no hydrogen of their own. A learned potential cooled each from a melt, at 30 K/ps from 1,900 to 700 K, at no pressure. Most compositions were cooled more slowly, but those like this one then tend to crystallise. 2 more of this film's cells were dropped for beginning to crystallise. r²SCAN relaxed the cells to zero pressure, though a cube keeps a shear stress of about 1 GPa, and aged them: it put a vacancy (neutral, and +2) or a proton at each O, or a hydride beside each metal atom, relaxed, undid that and relaxed again, and kept any form that was over 0.04 eV lower with no O–O or metal–metal bond. A wider search can still find lower ones. A sputtered or ALD film isn't made so, and its structure may differ.", "known_errors": "Against PySCF's r²SCAN with all electrons in 11 small molecules, the gradients at In, Ga and Zn were on average 10 to 12% too small with the usual potentials, and 2 to 4% with semicore ones, which free the next s and p shells. With either they were about 4% too small at O, and 3% too large at H. In four cells of amorphous InGaZnO₄, semicore potentials raised In's by 10%, Ga's by 9% and Zn's by 4%. No value here is corrected for that. In five defects' cells with the usual potentials, a cutoff of 600 eV or four k-points moved an element's in r²SCAN by under 1% on average. No larger cell was tried, and no second code has repeated a film.", "lab_check": "Against seven measured couplings of Zn, Ga and O in crystalline oxides and hydroxides, r²SCAN's median miss was 20%, which misses our bar of 15%, LAK's 20% and HSE06's 18%. r²SCAN's were 20 to 26% too small at three Ga, 43% at the one Zn, and up to 17% too large at three O. With semicore potentials, which we tried afterwards, its median miss was 18%. We found none at In or H, or in a film.", "series": "Quadrupole couplings: single H atoms in oxygen vacancies in amorphous In–Zn oxide (In:Zn = 1:5)", "cell": {"name": "cell 5, site 98", "atoms_with_no_defect": "In12 Zn60 O78", "side_Å": 12.18, "film's_density_g/cm³": 5.92}, "charge": "+1", "hydrogen_is": "H on metal", "metals_about_the_vacant_site_in_the_perfect_film": "Zn4", "atoms_within_4_Å_of_the_defect_or_described_below,_by_their_numbers_in_this_cell,_xyz_in_Å": "the vacant site: -0.21 -0.37 0.10; H 149: 0.00 0.00 0.00; Zn 47: -0.82 1.13 1.09; Zn 52: 1.73 -0.46 0.12; Zn 61: -0.71 0.75 -1.58; Zn 69: -0.72 -2.86 0.41; O 144: 1.44 -2.42 0.31; O 100: -1.19 2.33 -0.49; O 79: 2.08 -0.72 -1.89; O 83: -2.15 -0.33 -2.19; O 89: 0.44 1.80 2.42; O 135: -0.61 -2.88 -1.71; Zn 28: -3.24 -1.12 -0.69; O 129: -2.53 0.92 1.99; O 124: 3.14 0.53 0.97; O 139: -2.71 -2.63 0.46; O 91: 0.25 1.68 -3.00; O 73: -0.48 -3.08 2.35; In 4: 1.48 -2.87 -1.88; O 130: 1.60 -1.49 3.14; Zn 20: 2.41 1.57 2.43; Zn 67: -1.44 -1.94 -3.20; Zn 49: -3.11 2.15 -1.21; Zn 56: 1.57 -3.23 2.23; In 11: 0.86 3.43 -1.84", "nuclei": [{"nucleus": "²H of atom 149", "is": "an H on metal", "neighbours_(and_how_many_O_each_metal_has)": "Zn at 1.77 Å (3 O), Zn at 1.79 Å (3 O), Zn at 1.89 Å (3 O); nearest O at 2.66 and 2.83 Å", "C_Q_MHz": {"r²SCAN": -0.033, "LAK": -0.034, "HSE06": -0.035}, "η": {"r²SCAN": 0.96, "LAK": 0.97, "HSE06": 0.95}}, {"nucleus": "¹⁷O of atom 144", "is": "the most changed O within 4 Å", "neighbours_(and_how_many_O_each_metal_has)": "Zn at 1.99 Å (3 O), Zn at 2.09 Å (5 O), Zn at 2.17 Å (4 O), Zn at 2.21 Å (4 O), In at 2.23 Å (6 O)", "from_the_defect_Å": 2.63, "in_the_perfect_film": "Zn at 2.02 Å (4 O), Zn at 2.04 Å (5 O), Zn at 2.05 Å (4 O), In at 2.20 Å (6 O), Zn at 2.28 Å (5 O)", "moved_from_there_Å": 0.17, "in_the_perfect_film_in_r²SCAN": {"C_Q_MHz": -1.55, "η": 0.92}, "C_Q_MHz": {"r²SCAN": 1.69, "LAK": 1.67, "HSE06": 1.66}, "η": {"r²SCAN": 0.72, "LAK": 0.74, "HSE06": 0.73}}, {"nucleus": "⁶⁷Zn of atom 47", "is": "the nearest metal to an H on metal", "neighbours": "O at 1.94, 1.95 and 2.02 Å; H at 1.77 Å; nearest metal Zn at 2.70 Å", "from_the_defect_Å": 1.77, "in_the_perfect_film": "O at 1.94, 1.95, 1.97 and 2.07 Å; nearest metal Zn at 2.76 Å", "moved_from_there_Å": 0.09, "in_the_perfect_film_in_r²SCAN": {"C_Q_MHz": 14.7, "η": 0.69}, "C_Q_MHz": {"r²SCAN": 19.9, "LAK": 20.3, "HSE06": 20.3}, "η": {"r²SCAN": 0.06, "LAK": 0.05, "HSE06": 0.04}}], "other_atoms_within_4_Å": {"columns": "the atom (and its neighbours), its distance from the defect in Å, C_Q in MHz in the perfect film in r²SCAN, the same here in r²SCAN, LAK and HSE06, and η here in r²SCAN", "rows": ["Zn 52 (3 O and 1 H, was 4 O) 1.79 -23.5 -22.9 -23.2 -23.9 0.37", "Zn 61 (3 O and 1 H, was 4 O) 1.89 23.1 26.1 26.4 26.3 0.58", "Zn 69 (4 O, was 5 O) 2.56 17.9 39.4 40.5 39.7 0.16", "O 100 (InZn3, was In2Zn3) 2.66 -0.98 1.31 1.25 1.40 0.84", "O 79 (In2Zn2) 2.90 -2.67 -2.35 -2.20 -2.48 0.63", "O 83 (Zn4) 3.00 1.11 1.65 1.63 1.65 0.40", "O 89 (Zn4) 3.05 2.14 -2.19 -2.11 -2.25 0.74", "O 135 (InZn3) 3.11 -1.69 -2.02 -1.99 2.07 0.96", "Zn 28 (4 O) 3.23 16.4 17.1 17.4 17.5 0.73", "O 129 (Zn4) 3.26 -2.57 2.59 2.56 2.68 0.93", "O 124 (Zn4) 3.32 -2.35 -2.57 -2.49 -2.62 0.41", "O 139 (Zn4) 3.39 -2.54 -2.34 -2.31 -2.39 0.79", "O 91 (In2Zn2) 3.45 2.24 2.27 2.13 2.39 0.22", "O 73 (Zn4) 3.54 -3.16 -3.31 -3.17 -3.43 0.26", "In 4 (6 O) 3.60 192 201 200 211 0.91", "O 130 (InZn2) 3.71 -3.81 -3.69 -3.40 -3.94 0.65", "Zn 20 (4 O) 3.76 10.5 10.0 10.2 10.3 0.16", "Zn 67 (4 O) 3.86 -25.8 -24.5 -24.9 -25.6 0.41", "Zn 49 (4 O) 3.97 17.8 20.5 20.9 20.8 0.64", "Zn 56 (5 O) 3.98 -18.1 21.7 22.1 22.0 0.84", "In 11 (5 O, was 6 O) 3.99 -184 -200 -198 -214 0.60"]}, "run_times": ["r²SCAN ground state, with core levels and field gradients, in VASP, 2 runs (150 atoms): 313 to 380 s each on 16 vCPUs (Intel Xeon).", "LAK ground state, with core levels and field gradients, in VASP (150 atoms): 510 s on 16 vCPUs (AMD EPYC).", "HSE06 ground state, with core levels and field gradients, in VASP (150 atoms): 2,214 s on 16 vCPUs (AMD EPYC)."]}